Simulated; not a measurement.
{"material": "amorphous Y₄₇Hf₃₂Sc₂₁ oxide", "family": "amorphous high-κ oxides", "design": {"base": "Y", "second": "Sc", "second_percent": 21, "third": "Hf", "third_percent": 32, "fourth": null, "fourth_percent": 0, "nitrogen": 0}, "nominal_atomic_percent": {"Hf": 12.03, "O": 62.41, "Sc": 7.89, "Y": 17.67}, "method": "One cell of this glass, which learned potentials quenched from the melt and DFT then relaxed. One cell's values scatter about the glass's. Springs kept the hot anions from pairing. So fast a quench leaves more disorder than a real glass has, and the composition may really crystallise or unmix. VASP then calculated the cells in r²SCAN+rVV10 at one k-point, without spin. A cell counts as relaxed if no force is over 0.15 eV/Å. A learned potential proposes how the ions follow a strain or a field, and directions in which it slides are pinned. That can leave one cell's modulus a fifth too high. The moduli are Voigt's averages, an upper bound. Neighbours are counted within 1.32 times the cation's usual distance to its three nearest anions, and their means are over the cations. The mean bond length averages each kind of bond's median. The formation energy is from the elements' crystals and molecules, whose runs had their own cutoff and k-meshes, with no correction. The electrons' responses are plain r²SCAN's. The spectrum is of independent electrons on a finer mesh, with the empty bands raised by HSE06's shift. Tauc's line is fitted where α is 30,000 to 200,000 per cm, and no gap is given where it ends well below the cells' lowest transitions. The index is at 633 nm, from ε∞ in a finite field, with that spectrum's dispersion.", "check_against_measurements": {"summary": "Against measurements on dense films and bulk glasses of oxides and oxynitrides, this method's mean error, and its root-mean-square error in a change, were: density 1% low and 5% (45 cases); Young's modulus 18% low and 21% (29 cases); index 1% high and 3% (34 cases); dielectric constant κ 3% low and 37% (76 cases); Tauc gap 13% low and 23% (31 cases, and 1 with no value). Over amorphous materials of all sorts, they were 1% high and 2% for 50 bond lengths, and 1% high and 13% for 53 coordination numbers. No formation energy or thermal conductivity was compared.", "properties": {"density": {"bar": "met", "least_change_taken_as_resolved": "12%"}, "Young's modulus": {"bar": "missed, with an error in a change of 21% (23% among films), against a bar of 11% and 64% for predicting no change", "least_change_taken_as_resolved": "26%"}, "refractive index": {"bar": "missed, with an error in a change of 4.1% among films, against a bar of 3.5% and 19% for predicting no change", "least_change_taken_as_resolved": "7%"}, "dielectric constant κ": {"bar": "missed, with an error in a change of 37% (45% among films), against a bar of 15% and 90% for predicting no change", "least_change_taken_as_resolved": "57%"}, "Tauc gap": {"bar": "missed, with an error in a change of 23%, against a bar of 9% and 39% for predicting no change", "least_change_taken_as_resolved": "26%"}, "mean bond length": {"bar": "missed, with an error in a change of 2.7% among films, against a bar of 2% and 22% for predicting no change", "least_change_taken_as_resolved": "4%"}, "mean coordination number": {"bar": "missed, with an error in a change of 13% (15% among films), against a bar of 10% and 69% for predicting no change", "least_change_taken_as_resolved": "17%"}}}, "atoms_in_the_cell": {"Hf": 13, "O": 65, "Sc": 8, "Y": 18}, "density_g_per_cm3": 6.638, "youngs_modulus_gpa": 148.506, "mean_coordination": 6.564, "mean_bond_length_angstrom": 2.22, "formation_energy_ev_per_atom": -3.826, "bulk_modulus_gpa": 138.419, "shear_modulus_gpa": 56.202, "failures": [], "structure_from_the_learned_potential": {"cubic_cell_side_angstrom": 11.02, "positions_angstrom": {"Hf": [[6.033, 5.381, 0.989], [1.708, 7.577, 7.981], [5.431, 10.75, 1.143], [2.432, 5.688, 10.692], [10.316, 4.565, 8.636], [4.658, 0.961, 8.785], [7.299, 10.085, 9.034], [4.609, 6.02, 6.123], [7.495, 1.847, 7.046], [2.266, 0.105, 6.765], [10.495, 2.29, 2.005], [10.564, 8.885, 2.872], [1.871, 4.482, 5.739]], "O": [[6.079, 7.176, 5.51], [10.647, 4.258, 1.635], [6.208, 8.543, 8.216], [0.263, 4.448, 4.541], [9.326, 1.72, 0.481], [1.336, 1.59, 1.799], [9.106, 10.353, 8.327], [0.767, 6.071, 9.31], [9.279, 2.411, 3.584], [5.565, 4.477, 4.827], [0.71, 3.668, 7.204], [5.065, 2.255, 10.358], [8.977, 5.707, 7.339], [8.324, 8.278, 9.913], [6.757, 9.605, 4.697], [2.301, 6.96, 1.224], [0.576, 7.453, 3.977], [3.489, 8.894, 3.868], [8.563, 9.1, 2.262], [7.77, 4.075, 1.536], [6.712, 4.574, 10.148], [0.633, 0.674, 8.011], [9.226, 2.844, 7.846], [7.626, 1.299, 9.225], [6.006, 5.526, 7.551], [10.058, 0.087, 2.736], [10.654, 8.06, 7.762], [2.501, 4.407, 1.822], [3.591, 7.689, 6.692], [5.824, 9.015, 2.012], [2.624, 3.803, 9.855], [8.484, 6.256, 4.548], [10.52, 10.178, 10.922], [3.722, 9.385, 0.57], [2.953, 3.227, 4.479], [6.961, 1.007, 2.025], [7.602, 6.608, 1.659], [6.242, 0.088, 7.47], [1.298, 9.716, 2.341], [5.665, 2.588, 7.695], [2.675, 1.071, 10.097], [3.722, 10.217, 7.97], [9.293, 5.645, 10.08], [3.944, 0.773, 1.964], [5.325, 10.576, 10.053], [9.745, 9.066, 4.81], [5.031, 6.383, 2.54], [1.226, 6.339, 6.423], [3.031, 5.944, 4.569], [1.658, 8.787, 9.631], [8.977, 0.784, 5.991], [7.363, 10.297, 0.092], [3.691, 0.294, 5.332], [5.909, 7.215, 10.701], [4.31, 5.115, 0.009], [11.007, 3.073, 9.767], [8.048, 3.466, 5.699], [0.908, 0.733, 5.287], [6.493, 1.571, 5.048], [5.288, 3.613, 2.044], [3.58, 4.453, 6.953], [10.448, 7.202, 1.462], [3.179, 1.811, 7.528], [1.529, 9.214, 6.443], [3.299, 6.642, 9.123]], "Sc": [[9.202, 5.501, 1.057], [3.84, 8.048, 2.092], [7.468, 5.307, 5.954], [4.013, 4.636, 3.232], [9.007, 10.799, 1.088], [7.312, 8.313, 0.675], [2.297, 7.889, 5.005], [1.674, 2.414, 8.823]], "Y": [[7.026, 7.717, 3.65], [7.378, 6.486, 9.013], [10.397, 10.148, 6.631], [5.27, 9.431, 6.207], [3.309, 2.616, 0.777], [9.875, 1.188, 9.328], [4.54, 2.409, 5.734], [10.183, 6.939, 5.746], [0.926, 5.694, 2.646], [4.771, 4.259, 8.988], [10.48, 8.037, 10.054], [8.1, 0.056, 4.072], [7.158, 2.51, 0.056], [7.102, 3.108, 3.512], [2.317, 0.314, 3.48], [10.221, 2.641, 5.621], [4.339, 8.566, 9.576], [1.751, 10.409, 0.212]]}}, "structure_relaxed_by_dft": {"cubic_cell_side_angstrom": 11.0, "positions_angstrom": {"Hf": [[6.018, 5.378, 0.987], [1.712, 7.548, 7.957], [5.425, 10.728, 1.127], [2.419, 5.663, 10.675], [10.287, 4.551, 8.627], [4.636, 0.956, 8.77], [7.274, 10.061, 9.015], [4.597, 6.005, 6.09], [7.471, 1.847, 7.037], [2.26, 0.106, 6.753], [10.489, 2.263, 2.015], [10.55, 8.877, 2.854], [1.864, 4.471, 5.73]], "O": [[6.064, 7.166, 5.492], [10.632, 4.24, 1.65], [6.19, 8.513, 8.197], [0.24, 4.46, 4.547], [9.312, 1.728, 0.487], [1.348, 1.571, 1.765], [9.093, 10.317, 8.319], [0.767, 6.047, 9.294], [9.254, 2.395, 3.59], [5.544, 4.461, 4.817], [0.706, 3.667, 7.207], [5.064, 2.244, 10.34], [8.959, 5.69, 7.323], [8.3, 8.266, 9.896], [6.756, 9.598, 4.703], [2.308, 6.953, 1.221], [0.577, 7.449, 3.967], [3.502, 8.878, 3.878], [8.542, 9.1, 2.26], [7.749, 4.08, 1.537], [6.705, 4.574, 10.123], [0.632, 0.672, 7.999], [9.201, 2.851, 7.846], [7.61, 1.29, 9.205], [5.99, 5.522, 7.527], [10.058, 0.103, 2.72], [10.636, 8.033, 7.737], [2.495, 4.406, 1.808], [3.574, 7.667, 6.689], [5.816, 9.0, 2.01], [2.621, 3.787, 9.836], [8.463, 6.231, 4.528], [10.489, 10.154, 10.911], [3.723, 9.392, 0.572], [2.932, 3.212, 4.456], [6.967, 1.003, 2.017], [7.595, 6.603, 1.65], [6.221, 0.086, 7.456], [1.316, 9.693, 2.34], [5.653, 2.59, 7.685], [2.696, 1.057, 10.063], [3.706, 10.195, 7.953], [9.279, 5.647, 10.068], [3.959, 0.782, 1.972], [5.32, 10.543, 10.021], [9.724, 9.051, 4.785], [5.019, 6.366, 2.544], [1.225, 6.326, 6.398], [3.014, 5.929, 4.555], [1.669, 8.763, 9.607], [8.955, 0.782, 6.001], [7.343, 10.28, 0.095], [3.695, 0.289, 5.328], [5.882, 7.214, 10.696], [4.3, 5.102, 0.009], [10.988, 3.063, 9.763], [8.028, 3.459, 5.698], [0.906, 0.743, 5.276], [6.487, 1.569, 5.042], [5.276, 3.606, 2.027], [3.569, 4.439, 6.928], [10.428, 7.192, 1.466], [3.168, 1.813, 7.507], [1.521, 9.196, 6.421], [3.298, 6.606, 9.101]], "Sc": [[9.194, 5.487, 1.066], [3.84, 8.042, 2.087], [7.444, 5.301, 5.95], [4.004, 4.62, 3.219], [8.975, 10.791, 1.092], [7.302, 8.298, 0.674], [2.285, 7.879, 4.996], [1.665, 2.411, 8.802]], "Y": [[7.024, 7.721, 3.643], [7.357, 6.476, 8.996], [10.374, 10.124, 6.617], [5.243, 9.408, 6.186], [3.311, 2.606, 0.773], [9.852, 1.176, 9.318], [4.53, 2.406, 5.719], [10.166, 6.912, 5.723], [0.927, 5.685, 2.65], [4.754, 4.264, 8.964], [10.46, 8.017, 10.021], [8.09, 0.073, 4.068], [7.143, 2.512, 0.06], [7.098, 3.113, 3.513], [2.341, 0.316, 3.476], [10.191, 2.642, 5.625], [4.312, 8.544, 9.548], [1.742, 10.394, 0.212]]}}, "run_times": ["melt and quench on the learned potential PET-MAD-S 1.6 (with VASP's single points, to correct its pressure), 6 runs (101 to 104 atoms): 7,435 to 10,806 s each on 4 vCPUs (AMD EPYC).", "r²SCAN+rVV10 relaxation in VASP, 6 runs (101 to 104 atoms): 522 to 2,285 s each on 16 vCPUs (AMD EPYC, Intel Xeon).", "r²SCAN response to a field in VASP, 4 runs (101 atoms): 1,221 to 2,786 s each on 16 vCPUs (AMD EPYC, Intel Xeon).", "r²SCAN+rVV10 force constants in VASP, 4 runs (101 atoms): 720 to 1,327 s each on 16 vCPUs (AMD EPYC, Intel Xeon).", "r²SCAN+rVV10 elastic constants in VASP, 6 runs (101 to 104 atoms): 1,027 to 1,600 s each on 16 vCPUs (AMD EPYC, Intel Xeon).", "HSE06 levels in VASP, 4 runs (101 atoms): 280 to 375 s each on 16 vCPUs (AMD EPYC, Intel Xeon).", "r²SCAN optical spectrum in VASP, 4 runs (101 atoms): 731 to 1,189 s each on 16 vCPUs (AMD EPYC, Intel Xeon)."]}